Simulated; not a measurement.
{"formula": "ScMnAl5", "space_group": "P4/mmm", "property": "magnetic ordering temperature, exchange couplings and magnons", "method": {"name": "r²SCAN linear response, with a classical Monte Carlo", "program": "The DFT code and UppASD 6.0.2"}, "notes": ["The spins are turned slightly, with all the electrons free to relax, and the energy is mapped on E = −Σ J e·e over pairs of unit vectors, so a positive J favours parallel spins.", "The Curie–Weiss temperature is much rougher than an ordering temperature, and can have the wrong sign where couplings compete.", "A coupling's neighbours are the number of such pairs that an atom of its first site has, on average.", "The remaining notes are on the crystal's structure and ground state.", "r²SCAN can give a metal moments that are too large, or that the real one lacks, and can choose the wrong order."], "caution": "Some of these results are doubtful; see the notes after them.", "values": {"neel_temperature_K": 385, "mean_field_temperature_K": 504, "curie_weiss_temperature_K": -73, "model_keeps_the_order": true, "magnon_bandwidth_meV": 209, "fastest_magnon_speed_km_per_s": 43, "mean_spins_with_what_they_induce_μB": {"Mn": 2.38}, "chief_couplings": [{"pair": "Mn–Mn", "distance_Å": 4.21, "neighbours": 4, "spins": "opposed", "J_meV": -17.1}, {"pair": "Mn–Mn", "distance_Å": 5.95, "neighbours": 4, "spins": "parallel", "J_meV": 11.7}, {"pair": "Mn–Mn", "distance_Å": 6.68, "neighbours": 2, "spins": "parallel", "J_meV": 14.6}, {"pair": "Mn–Mn", "distance_Å": 7.9, "neighbours": 8, "spins": "opposed", "J_meV": 1.7}, {"pair": "Mn–Mn", "distance_Å": 8.42, "neighbours": 4, "spins": "parallel", "J_meV": -3.8}, {"pair": "Mn–Mn", "distance_Å": 11.54, "neighbours": 16, "spins": "opposed", "J_meV": -0.8}, {"pair": "Mn–Mn", "distance_Å": 12.63, "neighbours": 4, "spins": "opposed", "J_meV": 2.9}]}, "structure": {"cell": {"a": 4.209, "c": 6.683}, "sites": [["Sc", "1a", 0, 0, 0], ["Mn", "1b", 0, 0, 0.5], ["Al", "1c", 0.5, 0.5, 0], ["Al", "4i", 0, 0.5, 0.2989]], "relaxed_in": "r²SCAN", "starting_structure": "a calculated one from the Alexandria database"}, "ground_state": {"method": "r²SCAN", "program": "dft", "energy_above_hull_meV_per_atom": 64, "magnetic_order": "antiferromagnetic"}, "notes_on_the_results": {"notes": ["With all its spins parallel, the crystal lies 12 meV per spin above this order in r²SCAN, which is far less than in the model. So its spins don't follow the model, and none of these values can be relied on.", "In this calculation it is a metal. The moment on Sc (0.24 μB) counts as induced, and not as a spin. Induced moments are by Hirshfeld's partitioning.", "All of one atom's couplings add up to: Mn +130 meV. In such a sum each counts as positive where it favours this order. The model fades them out between 12 and 24 Å, and each sum is of the faded ones, though the chief couplings are given whole. In the model, parallel spins lie 75 meV per spin above this order, with the structure held.", "In the model this order is stable against every small turn, so no spiral, canting or other order lies lower.", "Couplings that oppose this order cancel 34% of those that favour it. The Monte Carlo's figure is sensitive to errors in that share.", "The magnons are from linear spin-wave theory without anisotropy. The higher magnons would be broadened by the electrons' spin flips.", "The response is on a k-mesh of 432 points, with a smearing of 0.1 eV.", "A metal's distant couplings converge slowly. In our test on 142 metals of up to 16 atoms, by the force theorem, a k-mesh 1.5 times as fine, with the couplings faded out by 36 Å, changed the mean-field temperature by a median 1%. It changed those stiffnesses and magnon speeds that we would give as values by a median 3%, and one in ten by over 14%, and it reversed the order's stability against small turns in 9 of the metals.", "The remaining notes are on the crystal's structure and ground state.", "Against the structure on which the magnetic orders were first compared, the lowest one's relaxation strains the crystal by up to 1.1%."]}, "run_times": {"this_property": ["r²SCAN single point (14 atoms, 64 k-points, spin-polarised, light settings): 14 s on 4 vCPUs (Intel Xeon).", "r²SCAN single point with exchange couplings (14 atoms, 432 k-points, spin-polarised): 8.3 min on 8 vCPUs (Intel Xeon).", "UppASD, classical Heisenberg Monte Carlo temperature scan with the model's ground state and spin waves (2 spins and 490 couplings per cell, supercells of some thousands of spins): 5.9 min on 2 vCPUs (AMD EPYC).", "Together these used 79 vCPU-minutes."]}}